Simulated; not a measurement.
{"formula": "LaGaIrO6", "space_group": "P-31c", "property": "altermagnetism and spin splitting", "method": {"name": "r²SCAN", "program": "dft", "known_error": "Its classing of a given order agreed with a second analysis for all 137 antiferromagnets in our tests, so it is as sure as the calculated order and structure."}, "notes": ["These values belong to the calculated collinear order, which may well not be the real one, and another order would have others.", "The values leave out spin–orbit coupling.", "The remaining notes are on the crystal's structure and ground state.", "The magnetic orders were compared without spin–orbit coupling, which is strong on Ir, and can change which is lowest.", "r²SCAN can choose the wrong magnetic order, or give one to a crystal that really has none."], "caution": "The crystal's structure or ground state is in some doubt; see the notes after the results.", "structure": {"cell": {"a": 5.153, "c": 10.382}, "sites": [["La", "2b", 0, 0, 0], ["Ga", "2c", "1/3", "2/3", 0.25], ["Ir", "2d", "2/3", "1/3", 0.25], ["O", "12i", 0.0078, 0.3747, 0.6465]], "relaxed_in": "r²SCAN", "starting_structure": "a calculated one from the Alexandria database"}, "values": {"is_altermagnet": false, "largest_spin_moment_within_a_sphere_μB": 1.12}, "ground_state": {"method": "r²SCAN", "program": "dft", "energy_above_hull_meV_per_atom": 11, "magnetic_order": "antiferromagnetic", "kind_of_order_is_decided_in_this_method": false}, "notes_on_the_results": {"notes": ["In the calculated order, spins are opposed in 2/3 of the Ir–Ir pairs at 5.15 Å and in 1/3 at 5.98 Å. The real crystal's pattern can be another.", "It isn't an altermagnet, since a translation takes one spin's atoms to the other's, which makes the two spins' bands the same at every k-point. None of the orders that were searched is one.", "The remaining notes are on the crystal's structure and ground state.", "The magnetic order is undecided, since the states that were compared may fill their orbitals differently.", "Without a U, the gap in r²SCAN of a compound with moments on an open d shell can be several times too narrow."]}}